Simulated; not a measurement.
{"material": "amorphous SiO₂/largely crystalline HfO₂ with an oxide layer of 75% Lu and 25% V", "family": "dipole layers between amorphous silica and largely crystalline hafnia", "design": {"dopant": "Lu", "codopant": "V", "share": 25}, "added_cations_1e14_per_cm2": {"Lu": 5.44, "V": 1.81}, "method": "Learned potentials made this structure. NEP89 quenched the two films, and PET-MAD relaxed them, and then, with every mass set to 25 u, melted the middle of the stack at 5000 K, held it at 3200 K for 4.5 ps, cooled it to 1400 K in 9 ps and then to 100 K, and relaxed it. r²SCAN at 500 eV (PAW, Γ point, dipole correction) then relaxed it for up to 12 steps, towards 0.12 eV/Å. Atoms tagged 0 stayed where the potentials put them, and those tagged 2 moved as one body. The undoped stacks' and crystalline oxides' values were calculated beforehand in the DFT code, with the same PAW files. A threshold shift is the vacuum step of a blank, which is the same stack with a layer of HfO₂, less this stack's.", "check_against_measurements": "This method missed its check: for six elements, differences between mean shifts were 0.32 V off, where 0.25 was allowed and predicting no change gives 0.44. That supports a large change's direction, and not its size. The other quantities are unchecked. No measured shift was compared for Lu. No measured shift was compared for V.", "limits": "There is no silicon channel, gate metal or fixed charge, and the layer was put at the interface by hand. The potentials have no explicit long-range electrostatics. PET-MAD's energies favour large dipoles more than r²SCAN's do, so it probably exaggerates differences between layers. The slab's free faces can set its gap. The melt's height is fixed by an assumed volume for each oxide, which the added thickness mostly repeats.", "note": "This is one small glass. Its step scatters from glass to glass by 0.6 to 1.2 V, depending on the layer, so only the mean of many is a prediction. A state's shares are as the DFT code divides it among the atoms, and another division would give other shares.", "zero_of_the_shifts": "The blank only adds HfO₂ to HfO₂, which should shift nothing, yet its vacuum step lies 0.26 ± 0.05 V from that of the stack with no layer, for an unknown cause. So the zero of these shifts is unsure by about that much, and those from the blank were mostly more negative than the measured ones. This layer's mean shift is negative from the blank and positive from the stack with no layer, so the calculation doesn't show which way it moves a threshold.", "threshold_shift_of_all_cells_V": {"mean": -0.107, "standard_error": 0.081, "cells": 127, "mean_from_the_stack_with_no_layer": 0.166}, "r2SCAN": {"vacuum_step_hafnia_less_silica_eV": -1.938, "slab_gap_eV": 1.415, "highest_filled_state_shares": {"Si": 0.03, "O": 0.93, "Hf": 0.0, "Lu": 0.04, "V": 0.0}, "lowest_empty_state_shares": {"Si": 0.0, "O": 0.26, "Hf": 0.03, "Lu": 0.0, "V": 0.71}, "threshold_shift_V": 0.311, "largest_force_left_eV_per_angstrom": 0.083, "dopants": {"Lu": {"effective_coordination_number": 5.06, "oxygen_bond_angstrom": 2.209, "share_of_its_oxygens_on_Si": 0.58, "share_of_its_oxygens_on_Hf": 0.5}, "V": {"effective_coordination_number": 4.06, "oxygen_bond_angstrom": 1.764, "share_of_its_oxygens_on_Si": 0.0, "share_of_its_oxygens_on_Hf": 0.8}}, "Si_O_Si_bridges": 40, "oxygens_on_one_Si": 16, "O_O_bonds": 0}, "structure_from_the_learned_potentials": {"cell_angstrom": [10.5, 10.5, 29.0], "elements": "Si Si O O Si O O Si O Si Si Si O O O O Si Si O O O O Si O O O O O Si O Si O O O O O Si O Si O Si O O O O O O O O O Si O Si Si Si Si O Si O O O O O Si Si O O O O O O Si O O O O O O Hf O O O O O Hf O O Hf O Hf O O Hf O O O Hf Hf O Hf Hf O O Hf O O O O Hf Hf O Hf Hf Hf O O O O Hf O O O O O O O Hf O Hf Hf O O Hf O O O O Hf Hf Hf O Hf O O O O O O O O O O Lu V O V O O Lu Lu Lu Lu Lu O O O", "tags": "1001111011100101110100101010010110101001110001111110100011100001001110101122122121122222211111211212222112122221212111122211111121222121212111221111111111111111111111", "positions_angstrom": [[8.632, 6.498, 14.102], [10.06, 7.42, 6.165], [2.42, 7.739, 7.303], [3.477, 8.078, 9.663], [0.826, 5.361, 15.11], [0.697, 3.364, 9.397], [6.497, 4.437, 10.516], [6.4, 3.985, 6.711], [5.5, 0.317, 12.93], [9.645, 0.767, 12.54], [3.966, 2.608, 16.878], [7.18, 6.887, 5.858], [9.618, 8.591, 7.216], [0.099, 0.547, 13.838], [2.889, 2.609, 8.227], [0.724, 9.374, 9.693], [10.169, 3.267, 10.632], [7.762, 4.429, 9.492], [6.654, 5.325, 5.768], [10.382, 4.696, 11.399], [2.307, 5.9, 5.507], [6.117, 7.909, 5.128], [5.082, 5.186, 10.801], [0.992, 3.598, 6.701], [4.057, 4.437, 9.839], [8.722, 7.001, 5.299], [10.23, 7.386, 11.161], [6.251, 1.048, 8.275], [8.091, 9.01, 7.581], [4.548, 4.969, 12.315], [3.432, 8.661, 8.153], [2.336, 0.697, 10.537], [10.276, 6.525, 14.474], [0.709, 1.144, 8.149], [6.858, 1.074, 10.797], [4.889, 4.062, 7.28], [9.43, 6.006, 11.206], [2.571, 5.163, 7.982], [4.986, 8.916, 5.753], [1.428, 8.999, 12.38], [1.635, 0.15, 9.19], [9.605, 9.905, 11.664], [0.806, 8.001, 5.26], [0.138, 6.085, 6.925], [6.625, 2.439, 6.13], [4.416, 8.597, 12.219], [6.334, 2.794, 12.896], [8.416, 5.936, 12.51], [10.254, 2.027, 11.669], [8.576, 5.804, 9.832], [4.726, 8.227, 10.692], [2.778, 10.134, 8.146], [0.315, 8.911, 11.195], [1.266, 2.675, 8.036], [3.678, 4.028, 8.347], [6.469, 0.862, 6.65], [5.442, 6.76, 10.605], [6.669, 1.322, 12.419], [2.966, 2.3, 13.246], [7.447, 4.266, 7.91], [7.717, 10.283, 6.594], [4.834, 8.659, 7.359], [3.55, 8.438, 5.066], [6.634, 0.074, 9.558], [1.484, 5.181, 6.756], [7.299, 7.582, 7.344], [0.999, 3.963, 14.281], [7.876, 9.618, 9.071], [8.682, 3.199, 9.98], [5.354, 0.035, 5.725], [5.537, 9.484, 10.038], [2.321, 7.546, 5.688], [2.014, 8.192, 16.455], [0.263, 2.641, 18.339], [3.62, 4.407, 23.883], [6.065, 7.901, 23.93], [7.772, 0.938, 20.298], [6.385, 6.149, 22.118], [7.502, 0.901, 22.398], [4.823, 5.031, 14.858], [3.664, 6.146, 21.922], [2.665, 9.737, 18.426], [2.545, 7.836, 20.174], [8.919, 9.649, 21.921], [7.502, 4.4, 22.404], [8.873, 7.901, 23.879], [3.619, 0.902, 23.873], [2.253, 7.898, 22.4], [6.06, 0.896, 23.923], [1.255, 4.362, 18.483], [5.236, 3.403, 17.419], [10.349, 6.94, 19.32], [8.913, 9.864, 19.826], [4.324, 1.095, 16.537], [8.866, 0.903, 23.875], [2.656, 10.246, 14.505], [3.46, 9.817, 16.404], [10.167, 6.149, 23.507], [5.162, 7.793, 20.142], [2.253, 4.4, 22.404], [4.918, 9.647, 23.502], [6.384, 2.651, 22.116], [1.139, 9.65, 22.12], [6.594, 4.391, 18.54], [2.474, 1.039, 20.272], [6.064, 4.396, 23.934], [10.205, 0.943, 20.026], [8.912, 2.654, 21.922], [4.916, 6.148, 23.51], [2.25, 0.901, 22.403], [3.663, 2.657, 21.924], [1.464, 7.991, 18.412], [7.505, 7.899, 22.404], [4.007, 2.523, 19.932], [1.134, 6.148, 22.113], [0.13, 9.475, 18.671], [5.086, 4.304, 19.953], [7.052, 10.141, 15.422], [9.07, 2.657, 19.751], [8.871, 4.407, 23.88], [3.666, 9.647, 21.918], [1.133, 2.65, 22.113], [1.546, 0.65, 16.639], [5.028, 0.885, 19.787], [2.474, 4.438, 20.214], [2.635, 6.107, 18.172], [1.207, 0.818, 18.632], [5.313, 6.156, 18.087], [10.166, 9.648, 23.509], [3.947, 6.095, 19.795], [0.815, 7.897, 23.93], [0.809, 0.901, 23.932], [4.915, 2.649, 23.509], [4.525, 8.371, 15.356], [0.814, 4.397, 23.93], [7.759, 4.424, 20.344], [3.622, 7.9, 23.872], [4.15, 9.6, 19.805], [10.164, 2.65, 23.507], [6.534, 7.84, 18.524], [7.931, 7.921, 20.24], [3.23, 4.207, 13.843], [6.389, 9.648, 22.11], [8.912, 6.151, 21.922], [8.138, 0.987, 13.045], [2.332, 5.962, 14.767], [10.133, 4.578, 19.759], [0.615, 5.124, 16.703], [7.88, 7.924, 14.016], [7.884, 2.954, 18.234], [2.875, 2.712, 18.188], [9.65, 9.046, 15.874], [5.963, 8.965, 13.918], [9.022, 6.059, 19.907], [7.908, 5.338, 14.918], [8.011, 9.108, 16.296], [4.986, 9.063, 17.959], [3.073, 3.288, 15.725], [1.54, 1.789, 14.826], [3.941, 6.505, 16.185], [3.226, 0.154, 12.394], [6.467, 4.663, 13.563], [0.859, 8.994, 14.54], [7.123, 7.658, 16.548], [7.86, 9.502, 18.095], [7.943, 6.065, 18.535]]}, "structure_after_r2SCAN": {"cell_angstrom": [10.5, 10.5, 29.0], "elements": "Si Si O O Si O O Si O Si Si Si O O O O Si Si O O O O Si O O O O O Si O Si O O O O O Si O Si O Si O O O O O O O O O Si O Si Si Si Si O Si O O O O O Si Si O O O O O O Si O O O O O O Hf O O O O O Hf O O Hf O Hf O O Hf O O O Hf Hf O Hf Hf O O Hf O O O O Hf Hf O Hf Hf Hf O O O O Hf O O O O O O O Hf O Hf Hf O O Hf O O O O Hf Hf Hf O Hf O O O O O O O O O O Lu V O V O O Lu Lu Lu Lu Lu O O O", "tags": "1001111011100101110100101010010110101001110001111110100011100001001110101122122121122222211111211212222112122221212111122211111121222121212111221111111111111111111111", "positions_angstrom": [[8.738, 6.657, 13.988], [10.06, 7.42, 6.165], [2.42, 7.739, 7.303], [3.488, 8.108, 9.675], [0.934, 5.532, 14.922], [0.727, 3.404, 9.383], [6.576, 4.511, 10.494], [6.4, 3.985, 6.711], [5.558, 0.453, 12.842], [9.706, 0.785, 12.47], [4.057, 2.824, 16.703], [7.18, 6.887, 5.858], [9.618, 8.591, 7.216], [0.164, 0.612, 13.764], [2.889, 2.609, 8.227], [0.751, 9.381, 9.636], [10.201, 3.297, 10.608], [7.826, 4.463, 9.458], [6.654, 5.325, 5.768], [10.381, 4.717, 11.394], [2.307, 5.9, 5.507], [6.117, 7.909, 5.128], [5.163, 5.264, 10.704], [0.992, 3.598, 6.701], [4.117, 4.456, 9.816], [8.722, 7.001, 5.299], [10.357, 7.392, 11.105], [6.251, 1.048, 8.275], [8.091, 9.01, 7.581], [4.649, 5.106, 12.223], [3.432, 8.661, 8.153], [2.325, 0.765, 10.486], [10.386, 6.681, 14.289], [0.709, 1.144, 8.149], [6.928, 1.151, 10.736], [4.889, 4.062, 7.28], [9.494, 6.056, 11.131], [2.571, 5.163, 7.982], [4.986, 8.916, 5.753], [1.55, 9.054, 12.28], [1.64, 0.17, 9.161], [9.681, 9.899, 11.638], [0.806, 8.001, 5.26], [0.138, 6.085, 6.925], [6.625, 2.439, 6.13], [4.533, 8.616, 12.192], [6.468, 2.914, 12.83], [8.447, 6.095, 12.411], [10.312, 2.046, 11.62], [8.665, 5.835, 9.75], [4.776, 8.265, 10.649], [2.778, 10.134, 8.146], [0.4, 8.927, 11.141], [1.266, 2.675, 8.036], [3.678, 4.028, 8.347], [6.469, 0.862, 6.65], [5.524, 6.827, 10.456], [6.754, 1.435, 12.344], [3.054, 2.468, 13.075], [7.447, 4.266, 7.91], [7.717, 10.283, 6.594], [4.834, 8.659, 7.359], [3.55, 8.438, 5.066], [6.665, 0.107, 9.544], [1.484, 5.181, 6.756], [7.299, 7.582, 7.344], [1.083, 4.129, 14.111], [7.883, 9.616, 9.075], [8.72, 3.221, 9.954], [5.354, 0.035, 5.725], [5.527, 9.57, 10.031], [2.321, 7.546, 5.688], [2.17, 8.403, 16.268], [0.373, 2.903, 18.148], [3.754, 4.681, 23.656], [6.2, 8.175, 23.704], [7.899, 1.203, 20.062], [6.52, 6.423, 21.892], [7.636, 1.175, 22.172], [4.933, 5.212, 14.731], [3.799, 6.42, 21.696], [2.79, 9.987, 18.215], [2.667, 8.095, 19.962], [9.053, 9.923, 21.695], [7.637, 4.674, 22.178], [9.007, 8.176, 23.653], [3.753, 1.176, 23.647], [2.388, 8.172, 22.174], [6.195, 1.171, 23.697], [1.369, 4.617, 18.296], [5.29, 3.638, 17.305], [10.483, 7.163, 19.074], [9.041, 10.126, 19.601], [4.46, 1.325, 16.363], [9.001, 1.177, 23.648], [2.759, 10.443, 14.346], [3.597, 10.054, 16.218], [10.301, 6.423, 23.281], [5.284, 8.074, 19.942], [2.388, 4.674, 22.178], [5.053, 9.921, 23.276], [6.518, 2.925, 21.89], [1.273, 9.924, 21.894], [6.712, 4.669, 18.316], [2.622, 1.287, 20.062], [6.199, 4.67, 23.708], [10.323, 1.209, 19.808], [9.047, 2.928, 21.696], [5.05, 6.422, 23.284], [2.385, 1.175, 22.176], [3.798, 2.931, 21.697], [1.584, 8.239, 18.206], [7.64, 8.173, 22.177], [4.152, 2.818, 19.706], [1.269, 6.423, 21.887], [0.269, 9.716, 18.518], [5.238, 4.589, 19.772], [7.237, 10.334, 15.224], [9.186, 2.914, 19.51], [9.005, 4.681, 23.654], [3.801, 9.921, 21.691], [1.268, 2.924, 21.886], [1.656, 0.887, 16.456], [5.163, 1.178, 19.59], [2.617, 4.69, 20.004], [2.756, 6.347, 17.972], [1.34, 1.078, 18.435], [5.432, 6.425, 17.889], [10.3, 9.923, 23.283], [4.079, 6.368, 19.588], [0.95, 8.171, 23.704], [0.944, 1.175, 23.705], [5.05, 2.924, 23.282], [4.652, 8.583, 15.212], [0.948, 4.671, 23.704], [7.885, 4.725, 20.109], [3.757, 8.174, 23.646], [4.27, 9.901, 19.596], [10.299, 2.924, 23.28], [6.643, 8.122, 18.322], [8.073, 8.158, 20.024], [3.33, 4.367, 13.69], [6.524, 9.922, 21.884], [9.047, 6.425, 21.695], [8.198, 1.018, 12.959], [2.432, 6.14, 14.58], [10.254, 4.833, 19.574], [0.727, 5.34, 16.516], [8.057, 8.114, 13.929], [8.006, 3.246, 17.997], [2.957, 2.927, 18.0], [9.822, 9.128, 15.77], [6.101, 9.095, 13.783], [9.135, 6.318, 19.676], [8.017, 5.518, 14.832], [8.158, 9.258, 16.079], [5.135, 9.37, 17.779], [3.16, 3.477, 15.548], [1.593, 1.968, 14.625], [4.048, 6.712, 16.001], [3.345, 0.279, 12.273], [6.587, 4.815, 13.446], [1.002, 9.108, 14.407], [7.175, 7.867, 16.357], [8.011, 9.704, 17.87], [8.091, 6.329, 18.29]]}, "run_times": ["melt and quench of 2 cells with the learned potential PET-MAD, 64 runs (166 atoms): 2,154 to 5,784 s each on 4 vCPUs (AMD EPYC, Intel Xeon).", "r²SCAN relaxation, 128 runs (166 atoms): 105 to 1,331 s each on 16 vCPUs (AMD EPYC, Intel Xeon).", "HSE06 single point, 4 runs (166 atoms): 448 to 877 s each on 16 vCPUs (AMD EPYC, Intel Xeon)."]}